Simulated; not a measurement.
{"series": "H, at the dangling bond that H154 leaves in a stack of Si₃N₄ on the polar faces of Al₀.₂₅Ga₀.₇₅N, and in stacks of the same bonding, by the channel's share of Al", "what_changes": "the channel's share of Al", "about": "These values are gathered from the members' own records, and the series may have further members that aren't given here. A pair of members is compared in the methods that have both. The methods disagree on it if two put it in opposite orders, each by more than any stated margin, and it's otherwise too close to tell if one is within that margin. Signs are counted likewise. A percentage is null where the mean size is within the margin. Agreement between methods doesn't show that they're right.", "quantities": [{"quantity": "the binding energy against the free atoms or radicals, in eV, with the Fermi level at mid-gap in the material that each member names", "methods_and_checks": [{"for": ["0%: a dangling bond on N, backed by two Si and one Ga, with GaN"], "about": "Plane-wave PAW DFT, with waves that fade out about a cutoff of 510 eV and end at 561, the one k-point (¼, ¼, ¼) and 0.01 eV of Gaussian smearing. The meta-GGA r²SCAN and the screened hybrid HSE06 each relaxed all the atoms, at a fixed lattice. The learned potential PET-MAD proposed the forms. Each defect is in its lowest held charge, and a group such as OH is whole unless a note says otherwise. A layer's band edges are calculated apart, in the same functional on a k-mesh, and lined up by the potential at its inner atoms. They are the bulk material's, and lack a thin layer's confinement, though a monolayer's are those of the lone sheet. A crystal's have r²SCAN's shift from spin–orbit coupling, which nothing else has, and a glass's lie in the tails of its bands. Against 10 measured activation energies of H₂'s reaction with dangling bonds and of the H's loss, with zero-point terms, HSE06 was 0.35 eV off on average (16% of their size). That missed our marks, but beat predicting no change between like cases. The others' mean misses were: HISS 0.36 eV (17%), r²SCAN 0.39 eV (18%). At the Si and Ge of a channel, its barriers counted from H₂ in the gas were on average 0.33 eV too low (21%), and its energies to free an H atom 0.48 eV too high (18%). Some of the measured barriers count from H₂ dissolved in the oxide, which could move that first error by 0.1 eV (6%) either way. Those are all in Si, SiGe, SiC or SiO₂, and no other material's, passivant's or step's energy was checked. r²SCAN's anharmonic X–H stretches were on average 2.6% from 12 measured ones, some of them on free surfaces. That failed our check, as it did no better between like cases than predicting no change. Against 10 measured levels of dangling bonds at Si and SiC under SiO₂, HSE06 was 0.58 eV off on average (28% of the gap). That failed our check, as it did no better between like cases than predicting no change. On Si its +1/0 levels were on average 0.31 eV too low (28%), and its 0/−1 levels 0.13 eV too high (12%). On SiC those of a C adatom over a second-layer C, which may not be the measured centre, were 2.01 eV too high (62%). On the hollow site, which was tried afterwards, its +1/0 level was 0.43 eV too low (13%), and its 0/−1 level 0.92 eV too high (28%). Against 46 measured levels of main-group defects in bulk crystals, placed in the middle of such stacks' channels, HSE06 gave a value for 43, and was 0.13 eV off on average (7% of the gap). That missed our marks, but beat predicting no change between like cases. Against 24 measured levels of transition metals placed likewise, HSE06 was 0.18 eV off on average (13% of the gap). That passed our check. Against 9 measured levels in insulators, which are less surely assigned, HSE06 gave a value for 7, and was 0.54 eV off on average (8% of the insulator's calculated gap), mostly too low. That missed our marks, but beat predicting no change between like cases. Against 36 measured valence offsets at insulators, HSE06 was 0.73 eV off on average (36% of their size), mostly too low. That missed our marks, but beat predicting no change between like cases. HSE06's isotropic hyperfine couplings were a median of 22% from 9 measured ones. That missed our marks, but beat predicting no change between like cases. For Si₃N₄ on the polar faces of GaN, the HSE06 barrier for holes from amorphous Si₃N₄ into GaN, at its (0001) face, is 0.10 eV (23%) over the median of 4 laboratories' measurements, which span 1.6 eV. For Si₃N₄ on the polar faces of GaN, the HSE06 barrier for holes from GaN into amorphous Si₃N₄, at its (000-1) face, is 0.51 eV (11% of the latter layer's calculated gap) under the median of 2 laboratories' measurements. At the nitride's K centre (a dangling bond on Si with three N behind it), HSE06 had the neutral's spin on that Si, as measured, at 6 of 6 sites, and the measured negative U at 2 of 6 sites (with no value at 1). The mean of its two levels was 1.22 eV too low (27% of the gap). This is no independent check. "}, {"for": ["25%: a dangling bond on N, backed by two Si and one Al, with Al₀.₂₅Ga₀.₇₅N"], "about": "Plane-wave PAW DFT, with waves that fade out about a cutoff of 510 eV and end at 561, the one k-point (¼, ¼, ¼) and 0.01 eV of Gaussian smearing. The meta-GGA r²SCAN and the screened hybrid HSE06 each relaxed all the atoms, at a fixed lattice. The learned potential PET-MAD proposed the forms. Each defect is in its lowest held charge, and a group such as OH is whole unless a note says otherwise. A layer's band edges are calculated apart, in the same functional on a k-mesh, and lined up by the potential at its inner atoms. They are the bulk material's, and lack a thin layer's confinement, though a monolayer's are those of the lone sheet. A crystal's have r²SCAN's shift from spin–orbit coupling, which nothing else has, and a glass's lie in the tails of its bands. Against 10 measured activation energies of H₂'s reaction with dangling bonds and of the H's loss, with zero-point terms, HSE06 was 0.35 eV off on average (16% of their size). That missed our marks, but beat predicting no change between like cases. The others' mean misses were: HISS 0.36 eV (17%), r²SCAN 0.39 eV (18%). At the Si and Ge of a channel, its barriers counted from H₂ in the gas were on average 0.33 eV too low (21%), and its energies to free an H atom 0.48 eV too high (18%). Some of the measured barriers count from H₂ dissolved in the oxide, which could move that first error by 0.1 eV (6%) either way. Those are all in Si, SiGe, SiC or SiO₂, and no other material's, passivant's or step's energy was checked. r²SCAN's anharmonic X–H stretches were on average 2.6% from 12 measured ones, some of them on free surfaces. That failed our check, as it did no better between like cases than predicting no change. Against 10 measured levels of dangling bonds at Si and SiC under SiO₂, HSE06 was 0.58 eV off on average (28% of the gap). That failed our check, as it did no better between like cases than predicting no change. On Si its +1/0 levels were on average 0.31 eV too low (28%), and its 0/−1 levels 0.13 eV too high (12%). On SiC those of a C adatom over a second-layer C, which may not be the measured centre, were 2.01 eV too high (62%). On the hollow site, which was tried afterwards, its +1/0 level was 0.43 eV too low (13%), and its 0/−1 level 0.92 eV too high (28%). Against 46 measured levels of main-group defects in bulk crystals, placed in the middle of such stacks' channels, HSE06 gave a value for 43, and was 0.13 eV off on average (7% of the gap). That missed our marks, but beat predicting no change between like cases. Against 24 measured levels of transition metals placed likewise, HSE06 was 0.18 eV off on average (13% of the gap). That passed our check. Against 9 measured levels in insulators, which are less surely assigned, HSE06 gave a value for 7, and was 0.54 eV off on average (8% of the insulator's calculated gap), mostly too low. That missed our marks, but beat predicting no change between like cases. Against 36 measured valence offsets at insulators, HSE06 was 0.73 eV off on average (36% of their size), mostly too low. That missed our marks, but beat predicting no change between like cases. HSE06's isotropic hyperfine couplings were a median of 22% from 9 measured ones. That missed our marks, but beat predicting no change between like cases. For Si₃N₄ on the polar faces of Al₀.₂₅Ga₀.₇₅N, the HSE06 barrier for holes from Al₀.₂₅Ga₀.₇₅N into amorphous Si₃N₄, at its (0001) face, is 0.83 eV (19% of the latter layer's calculated gap) under one laboratory's measurement. For Si₃N₄ on the polar faces of Al₀.₂₅Ga₀.₇₅N, the HSE06 barrier for electrons from Al₀.₂₅Ga₀.₇₅N into amorphous Si₃N₄, at its (0001) face, is 0.70 eV (94%) over one laboratory's measurement. At the nitride's K centre (a dangling bond on Si with three N behind it), HSE06 had the neutral's spin on that Si, as measured, at 6 of 6 sites, and the measured negative U at 2 of 6 sites (with no value at 1). The mean of its two levels was 1.22 eV too low (27% of the gap). This is no independent check. "}], "members": [{"member": "0%: a dangling bond on N, backed by two Si and one Ga, with GaN", "note": "At mid-gap HSE06 has the charge −1 when bare, and 0 with the passivant. ", "HSE06": 3.88, "HISS": 3.93, "r²SCAN": 3.75}, {"member": "25%: a dangling bond on N, backed by two Si and one Al, with Al₀.₂₅Ga₀.₇₅N", "note": "At mid-gap HSE06 has the charge −1 when bare, and 0 with the passivant. ", "HSE06": 3.75, "HISS": 3.8, "r²SCAN": 3.6}], "agreement": {"margin": 0.05, "all methods": {"on_each_member's_sign": {"agree": 2, "disagree": 0}, "on_each_pair's_order": {"agree": 1, "disagree": 0}}, "HISS against HSE06": {"on_each_member's_sign": {"agree": 2, "disagree": 0}, "on_each_pair's_order": {"agree": 1, "disagree": 0}, "mean_difference": 0.05, "mean_absolute_difference_as_percent_of_the_mean_size": 1.3, "mean_absolute_difference_in_changes_between_members_as_percent_of_their_mean_size": 0.0}, "r²SCAN against HSE06": {"on_each_member's_sign": {"agree": 2, "disagree": 0}, "on_each_pair's_order": {"agree": 1, "disagree": 0}, "mean_difference": -0.14, "mean_absolute_difference_as_percent_of_the_mean_size": 3.7, "mean_absolute_difference_in_changes_between_members_as_percent_of_their_mean_size": 15.4}}}, {"quantity": "the energy that passivation takes up, in eV, with atoms exchanged with their elements and the Fermi level at mid-gap in the material that each member names", "methods_and_checks": [{"for": ["0%: a dangling bond on N, backed by two Si and one Ga, with GaN"], "about": "Plane-wave PAW DFT, with waves that fade out about a cutoff of 510 eV and end at 561, the one k-point (¼, ¼, ¼) and 0.01 eV of Gaussian smearing. The meta-GGA r²SCAN and the screened hybrid HSE06 each relaxed all the atoms, at a fixed lattice. The learned potential PET-MAD proposed the forms. Each defect is in its lowest held charge, and a group such as OH is whole unless a note says otherwise. A layer's band edges are calculated apart, in the same functional on a k-mesh, and lined up by the potential at its inner atoms. They are the bulk material's, and lack a thin layer's confinement, though a monolayer's are those of the lone sheet. A crystal's have r²SCAN's shift from spin–orbit coupling, which nothing else has, and a glass's lie in the tails of its bands. Against 10 measured activation energies of H₂'s reaction with dangling bonds and of the H's loss, with zero-point terms, HSE06 was 0.35 eV off on average (16% of their size). That missed our marks, but beat predicting no change between like cases. The others' mean misses were: HISS 0.36 eV (17%), r²SCAN 0.39 eV (18%). At the Si and Ge of a channel, its barriers counted from H₂ in the gas were on average 0.33 eV too low (21%), and its energies to free an H atom 0.48 eV too high (18%). Some of the measured barriers count from H₂ dissolved in the oxide, which could move that first error by 0.1 eV (6%) either way. Those are all in Si, SiGe, SiC or SiO₂, and no other material's, passivant's or step's energy was checked. r²SCAN's anharmonic X–H stretches were on average 2.6% from 12 measured ones, some of them on free surfaces. That failed our check, as it did no better between like cases than predicting no change. Against 10 measured levels of dangling bonds at Si and SiC under SiO₂, HSE06 was 0.58 eV off on average (28% of the gap). That failed our check, as it did no better between like cases than predicting no change. On Si its +1/0 levels were on average 0.31 eV too low (28%), and its 0/−1 levels 0.13 eV too high (12%). On SiC those of a C adatom over a second-layer C, which may not be the measured centre, were 2.01 eV too high (62%). On the hollow site, which was tried afterwards, its +1/0 level was 0.43 eV too low (13%), and its 0/−1 level 0.92 eV too high (28%). Against 46 measured levels of main-group defects in bulk crystals, placed in the middle of such stacks' channels, HSE06 gave a value for 43, and was 0.13 eV off on average (7% of the gap). That missed our marks, but beat predicting no change between like cases. Against 24 measured levels of transition metals placed likewise, HSE06 was 0.18 eV off on average (13% of the gap). That passed our check. Against 9 measured levels in insulators, which are less surely assigned, HSE06 gave a value for 7, and was 0.54 eV off on average (8% of the insulator's calculated gap), mostly too low. That missed our marks, but beat predicting no change between like cases. Against 36 measured valence offsets at insulators, HSE06 was 0.73 eV off on average (36% of their size), mostly too low. That missed our marks, but beat predicting no change between like cases. HSE06's isotropic hyperfine couplings were a median of 22% from 9 measured ones. That missed our marks, but beat predicting no change between like cases. For Si₃N₄ on the polar faces of GaN, the HSE06 barrier for holes from amorphous Si₃N₄ into GaN, at its (0001) face, is 0.10 eV (23%) over the median of 4 laboratories' measurements, which span 1.6 eV. For Si₃N₄ on the polar faces of GaN, the HSE06 barrier for holes from GaN into amorphous Si₃N₄, at its (000-1) face, is 0.51 eV (11% of the latter layer's calculated gap) under the median of 2 laboratories' measurements. At the nitride's K centre (a dangling bond on Si with three N behind it), HSE06 had the neutral's spin on that Si, as measured, at 6 of 6 sites, and the measured negative U at 2 of 6 sites (with no value at 1). The mean of its two levels was 1.22 eV too low (27% of the gap). This is no independent check. "}, {"for": ["25%: a dangling bond on N, backed by two Si and one Al, with Al₀.₂₅Ga₀.₇₅N"], "about": "Plane-wave PAW DFT, with waves that fade out about a cutoff of 510 eV and end at 561, the one k-point (¼, ¼, ¼) and 0.01 eV of Gaussian smearing. The meta-GGA r²SCAN and the screened hybrid HSE06 each relaxed all the atoms, at a fixed lattice. The learned potential PET-MAD proposed the forms. Each defect is in its lowest held charge, and a group such as OH is whole unless a note says otherwise. A layer's band edges are calculated apart, in the same functional on a k-mesh, and lined up by the potential at its inner atoms. They are the bulk material's, and lack a thin layer's confinement, though a monolayer's are those of the lone sheet. A crystal's have r²SCAN's shift from spin–orbit coupling, which nothing else has, and a glass's lie in the tails of its bands. Against 10 measured activation energies of H₂'s reaction with dangling bonds and of the H's loss, with zero-point terms, HSE06 was 0.35 eV off on average (16% of their size). That missed our marks, but beat predicting no change between like cases. The others' mean misses were: HISS 0.36 eV (17%), r²SCAN 0.39 eV (18%). At the Si and Ge of a channel, its barriers counted from H₂ in the gas were on average 0.33 eV too low (21%), and its energies to free an H atom 0.48 eV too high (18%). Some of the measured barriers count from H₂ dissolved in the oxide, which could move that first error by 0.1 eV (6%) either way. Those are all in Si, SiGe, SiC or SiO₂, and no other material's, passivant's or step's energy was checked. r²SCAN's anharmonic X–H stretches were on average 2.6% from 12 measured ones, some of them on free surfaces. That failed our check, as it did no better between like cases than predicting no change. Against 10 measured levels of dangling bonds at Si and SiC under SiO₂, HSE06 was 0.58 eV off on average (28% of the gap). That failed our check, as it did no better between like cases than predicting no change. On Si its +1/0 levels were on average 0.31 eV too low (28%), and its 0/−1 levels 0.13 eV too high (12%). On SiC those of a C adatom over a second-layer C, which may not be the measured centre, were 2.01 eV too high (62%). On the hollow site, which was tried afterwards, its +1/0 level was 0.43 eV too low (13%), and its 0/−1 level 0.92 eV too high (28%). Against 46 measured levels of main-group defects in bulk crystals, placed in the middle of such stacks' channels, HSE06 gave a value for 43, and was 0.13 eV off on average (7% of the gap). That missed our marks, but beat predicting no change between like cases. Against 24 measured levels of transition metals placed likewise, HSE06 was 0.18 eV off on average (13% of the gap). That passed our check. Against 9 measured levels in insulators, which are less surely assigned, HSE06 gave a value for 7, and was 0.54 eV off on average (8% of the insulator's calculated gap), mostly too low. That missed our marks, but beat predicting no change between like cases. Against 36 measured valence offsets at insulators, HSE06 was 0.73 eV off on average (36% of their size), mostly too low. That missed our marks, but beat predicting no change between like cases. HSE06's isotropic hyperfine couplings were a median of 22% from 9 measured ones. That missed our marks, but beat predicting no change between like cases. For Si₃N₄ on the polar faces of Al₀.₂₅Ga₀.₇₅N, the HSE06 barrier for holes from Al₀.₂₅Ga₀.₇₅N into amorphous Si₃N₄, at its (0001) face, is 0.83 eV (19% of the latter layer's calculated gap) under one laboratory's measurement. For Si₃N₄ on the polar faces of Al₀.₂₅Ga₀.₇₅N, the HSE06 barrier for electrons from Al₀.₂₅Ga₀.₇₅N into amorphous Si₃N₄, at its (0001) face, is 0.70 eV (94%) over one laboratory's measurement. At the nitride's K centre (a dangling bond on Si with three N behind it), HSE06 had the neutral's spin on that Si, as measured, at 6 of 6 sites, and the measured negative U at 2 of 6 sites (with no value at 1). The mean of its two levels was 1.22 eV too low (27% of the gap). This is no independent check. "}], "members": [{"member": "0%: a dangling bond on N, backed by two Si and one Ga, with GaN", "note": "At mid-gap HSE06 has the charge −1 when bare, and 0 with the passivant. ", "HSE06": -1.61, "HISS": -1.67, "r²SCAN": -1.42}, {"member": "25%: a dangling bond on N, backed by two Si and one Al, with Al₀.₂₅Ga₀.₇₅N", "note": "At mid-gap HSE06 has the charge −1 when bare, and 0 with the passivant. ", "HSE06": -1.48, "HISS": -1.54, "r²SCAN": -1.27}], "agreement": {"margin": 0.05, "all methods": {"on_each_member's_sign": {"agree": 2, "disagree": 0}, "on_each_pair's_order": {"agree": 1, "disagree": 0}}, "HISS against HSE06": {"on_each_member's_sign": {"agree": 2, "disagree": 0}, "on_each_pair's_order": {"agree": 1, "disagree": 0}, "mean_difference": -0.06, "mean_absolute_difference_as_percent_of_the_mean_size": 3.9, "mean_absolute_difference_in_changes_between_members_as_percent_of_their_mean_size": 0.0}, "r²SCAN against HSE06": {"on_each_member's_sign": {"agree": 2, "disagree": 0}, "on_each_pair's_order": {"agree": 1, "disagree": 0}, "mean_difference": 0.2, "mean_absolute_difference_as_percent_of_the_mean_size": 12.9, "mean_absolute_difference_in_changes_between_members_as_percent_of_their_mean_size": 15.4}}}]}